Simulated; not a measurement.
{"formula": "CoBPO4(OH)2", "space_group": "P3_121", "property": "relaxed structure and formation energy", "method": {"name": "r²SCAN+U (U = 2.3 eV on Co)", "program": "dft", "known_error": "On oxides and halides with a U in our tests, it missed measured formation enthalpies by 0.03 eV per atom and volumes by 1% on average. Its competing phases and elements may have used any of our builds. Put on one zero, their energies agreed within 0.13 meV per atom in nine of ten, but about one magnetic run in fifty ended in another state."}, "notes": ["The hull is built from a list of measured and predicted phases of these elements, in the same method. Most of those were relaxed by a learned potential and then loosely by DFT, which in a few left the potential's cell as it was.", "The energies of the metals with a U, and of O₂, F₂ and Cl₂, each have a shift that is fitted to measured formation enthalpies.", "A label such as Co1 counts that element's sites, in the structure's order.", "Our list of phases has no other structure of this formula, so none was compared.", "In our tests on oxides, the gap in r²SCAN with a U missed measured ones by 0.5 eV on average, and was about as often too wide as too narrow.", "r²SCAN+U can choose the wrong magnetic order, or give one to a crystal that really has none."], "caution": "Some of these results are doubtful; see the notes after them.", "values": {"formation_energy_eV_per_atom": -1.993, "energy_above_hull_meV_per_atom": 0, "band_gap_eV": 3.97, "gap_is_direct": true, "least_direct_gap_eV": 3.97, "density_g_per_cm3": 3.23, "volume_Å3_per_atom": 9.3, "magnetic_order": "ferromagnetic", "kind_of_order_is_decided_in_this_method": false, "net_moment_μB_per_formula_unit": 3.0, "dimensions_of_bonding": 3, "is_polar": false, "nearest_neighbours_Å": {"H–O": 0.97, "B–O": 1.45, "P–O": 1.52, "Co–O": 2.07}, "neighbours": {"Co1 and Co2": "6 O at 2.07 to 2.16 Å", "H1": "1 O at 0.97 Å, facing 1 O at 2.12 Å (O–H···O 159°)", "H2": "1 O at 0.97 Å, facing 1 O at 1.78 Å (O–H···O 158°)", "B": "4 O (2 at 1.45, 1 at 1.48 and 1 at 1.50 Å)", "P": "4 O (2 at 1.52 and 2 at 1.56 Å)", "O1 and O3": "1 P at 1.52 Å and 2 Co at 2.09 to 2.16 Å", "O2 and O6": "1 B at 1.48 to 1.50 Å and 1 P at 1.56 Å (B–O–P 130 to 135°)", "O4 and O5": "1 H at 0.97 Å, 1 B at 1.45 Å and 1 Co at 2.07 to 2.08 Å (B–O–Co 133 to 140°)"}, "shortest_distances_of_other_pairs_Å": {"Co–Co": 3.24}, "lowest_mixture_of_other_formulas": [{"formula": "Co7(HPO4)4(PO4)2", "space_group": "P-1", "share_of_atoms": 0.532, "formation_energy_eV_per_atom": -1.964, "structure_is_from": "the Materials Project"}, {"formula": "HBO2", "space_group": "P2_1/c", "share_of_atoms": 0.208, "formation_energy_eV_per_atom": -2.083, "structure_is_from": "the Materials Project"}, {"formula": "H3BO3", "space_group": "P3_2", "share_of_atoms": 0.182, "formation_energy_eV_per_atom": -1.673, "structure_is_from": "the Materials Project"}, {"formula": "BPO4", "space_group": "I-4", "share_of_atoms": 0.078, "formation_energy_eV_per_atom": -2.579, "structure_is_from": "the Materials Project"}], "energy_above_that_mixture_meV_per_atom": -9}, "structure": {"cell": {"a": 7.467, "c": 12.713}, "sites": [["Co", "3a", 0.1346, 0, "1/3"], ["Co", "3b", 0.2387, 0, "5/6"], ["H", "6c", 0.1073, 0.6437, 0.333], ["H", "6c", 0.27, 0.5669, 0.0776], ["B", "6c", 0.2586, 0.5675, 0.5421], ["P", "6c", 0.0691, 0.3202, 0.9046], ["O", "6c", 0.0247, 0.2158, 0.3302], ["O", "6c", 0.0765, 0.4732, 0.4716], ["O", "6c", 0.0901, 0.8823, 0.4865], ["O", "6c", 0.1682, 0.7554, 0.2826], ["O", "6c", 0.2142, 0.5514, 0.1483], ["O", "6c", 0.2468, 0.7295, 0.607]], "relaxed_in": "r²SCAN+U (U = 2.3 eV on Co)", "before_relaxation": {"source": "a measured one from the Crystallography Open Database", "space_group": "P3_121", "cell": {"a": 7.455, "c": 12.74}, "sites": [["Co", "3a", 0.1334, 0, "1/3"], ["Co", "3b", 0.2395, 0, "5/6"], ["H", "6c", 0.116, 0.685, 0.3133], ["H", "6c", 0.249, 0.566, 0.103], ["B", "6c", 0.2555, 0.5653, 0.5426], ["P", "6c", 0.0719, 0.3215, 0.9042], ["O", "6c", 0.0256, 0.2178, 0.3315], ["O", "6c", 0.0694, 0.4693, 0.4738], ["O", "6c", 0.0868, 0.8798, 0.487], ["O", "6c", 0.1658, 0.7553, 0.2822], ["O", "6c", 0.2118, 0.5545, 0.1476], ["O", "6c", 0.2438, 0.7268, 0.6072]]}}, "measured": ["Measured at 295 K: a = 7.455 Å and c = 12.740 Å (Huang et al., Inorganic Chemistry, 2006; COD 4332752). The relaxed volume is 0.1% larger. In the measured cell, the relaxed fractional coordinates put every atom but H within 0.06 Å of its measured place, and every H within 0.38 Å. A measured place of H is often rough, above all where it was found with X-rays, which hardly see H and put it too near the atom that it is bonded to."], "notes_on_the_results": {"notes": ["DFT reaches this structure both by itself and after a learned potential has taken the relaxation's first steps. No distortion of lower symmetry was looked for, except any that an order of spins or orbitals brings, so the crystal may be unstable against one.", "Through its 6 O, each Co shares edges with 2 Co, and corners with 2 B and 4 P. Through its 4 O, B shares corners with 2 Co and 2 P. Through its 4 O, P shares corners with 4 Co and 2 B.", "The formation energy is relative to Co's fitted energy, H₂ molecules, α-rhombohedral B, black P (measured enthalpies usually start from red P or else from white P, which lies higher) and O₂'s fitted energy.", "The relaxed crystal is itself among the listed phases, one from the Materials Project, and the Materials Project or the COD lists a sample in its space group.", "The magnetic order is undecided, since the lowest states are too close to rank with confidence.", "Occupations of the d shells' natural orbitals, out of 1 for each spin, with U = 2.3 eV on Co: Co1, majority 1.00 × 4, 0.99 and minority 1.00, 0.99, 0.10, 0.09, 0.04; Co2, majority 1.00 × 4, 0.99 and minority 1.00 × 2, 0.10, 0.09, 0.03.", "The electrons with a U may settle in several states, and this is the lowest that a search found in this cell.", "The band gap is direct, at M. Both edges of the gap belong to the minority spin. The valence bands are as high at K, to within 0.01 eV."]}, "run_times": {"relaxation_and_ground_state": ["The learned potential PET-OMat, first guess at the structure, which DFT may not use (66 atoms): 14 s on 4 vCPUs (Intel Xeon).", "r²SCAN+U single point, 25 runs (spin-polarised): from 15 s (66 atoms, 18 k-points, light settings) to 3.0 min (132 atoms, 36 k-points) on 16 vCPUs (AMD EPYC), summing to 17 min.", "r²SCAN+U single point, 3 runs (66 atoms, light settings): from 23 s (18 k-points) to 30 s (9 k-points, spin-polarised) on 4 vCPUs (AMD EPYC), summing to 81 s.", "r²SCAN+U search for the lowest filling of the orbitals, 2 runs (66 atoms, 9 k-points, spin-polarised, light settings): 2.5 min each on 16 vCPUs (AMD EPYC).", "r²SCAN+U search for the lowest filling of the orbitals (66 atoms, 9 k-points, spin-polarised, light settings): 2.2 min on 4 vCPUs (Intel Xeon).", "r²SCAN+U relaxation, 2 runs (66 atoms, 18 k-points, spin-polarised): 56 s (9 steps) and 57 s (8 steps) on 16 vCPUs (AMD EPYC).", "r²SCAN+U single point with band energies, 2 runs (66 atoms, 72 k-points, spin-polarised): 62 s (bands at 12 k-points) and 80 s (bands at 25 k-points) on 16 vCPUs (AMD EPYC).", "Together these used 7.2 vCPU-hours."]}}